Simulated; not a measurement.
{"formula": "HgAl2Se4", "space_group": "I-4", "property": "point defect", "of": {"defect": "interstitial H"}, "method": {"name": "HSE06 supercell at one k-point, with the atoms held where r²SCAN left them after a search in PBEsol, and corrected for its size", "program": "VASP 6.6.1, with our DFT code for the band gap and the permittivities, and pydefect 0.10.1 for the correction", "known_error": "Hydrogen's levels were 0.09 eV from measured ones on average in eight semiconductors."}, "notes": ["Charges from +1 to −1 were calculated, in a supercell of 56 atoms whose images lie 11.6 Å apart. There, at one mean-value k-point, away from Γ, VASP relaxed ten defect structures with PBEsol, and then, with r²SCAN, the best at each charge that the defect held. A relaxation stops, often at its first step in the second functional, once it is predicted to gain under 4 meV more in the first or 8 meV in the second, and that gain is counted. One that runs out of steps may have up to 50 meV left. The size correction (after Kumagai and Oba) uses a static permittivity of 10.0 to 11.5 by axis.", "Only its likeliest places were calculated, so a lower one may have been missed. Only the nearest neighbours are listed, so longer bonds may be left out.", "The remaining notes are on the crystal's structure and ground state.", "The gap in r²SCAN is typically 20 to 30% too narrow, by our tests.", "With spin–orbit coupling a gap in r²SCAN is usually too narrow, so it needn't be nearer the real one than the gap without."], "caution": "Some of these results are doubtful; see the notes after them.", "structure": {"cell": {"a": 5.811, "c": 10.819}, "sites": [["Hg", "2a", 0, 0, 0], ["Al", "2b", 0, 0, 0.5], ["Al", "2c", 0, 0.5, 0.25], ["Se", "8g", 0.2279, 0.2307, 0.6377]], "relaxed_in": "r²SCAN", "starting_structure": "a measured one from the Crystallography Open Database"}, "values": {"host_band_gap_eV": 2.41, "stable_charges": [1, -1], "transition_levels": [{"charges": "+1/-1", "above_valence_band_eV": 2.07, "below_conduction_band_eV": 0.34}]}, "ground_state": {"method": "r²SCAN", "program": "our DFT code", "energy_above_hull_meV_per_atom": 0, "magnetic_order": "none"}, "notes_on_the_results": {"notes": ["VASP then ran HSE06 on three of the defect's structures and on the perfect cell, with the atoms held. Those are the states that were stable in r²SCAN or might become so, and the hybrid hasn't tested any other charge. The valence-band top is the perfect cell's highest level, moved by r²SCAN's step from its k-point to the true top, and the gap of 2.4 eV is HSE06's by our DFT code. These values leave out spin–orbit coupling, which narrows the ground state's gap by 0.12 eV.", "As the Fermi level rises through the gap, the defect's charge goes from +1 to −1. (+1/−1) lies 2.07 eV above the valence-band top and 0.34 eV below the conduction-band bottom. It takes more than one electron at once (negative U), and there the charge 0 lies 0.31 eV higher by a hydrogen-like estimate.", "Counting from the valence-band top, the study from r²SCAN's energies, in the same gap, has (+1/−1) at 1.98 eV.", "At a charge of +1, it has 1 Se at 1.51 Å. At a charge of −1, it has 2 Al at 1.75 Å.", "HSE06 often makes so wide a gap too narrow, by a few tenths of an eV or, in the widest, by over 2 eV, so levels may lie further from one edge or both than is given, and one just inside the true gap may be missed.", "The remaining notes are on the crystal's structure and ground state.", "Learned potentials relaxed some other structures of this formula and put them higher, and DFT didn't calculate them, so one may still be lower."]}, "run_times": {"this_property": ["Our DFT code, r²SCAN single point (7 atoms, 4×4×4 k-mesh): 8 s on 4 vCPUs (Intel Xeon).", "Our DFT code, HSE06 single point with band energies (7 atoms, 4×4×4 k-mesh, bands at 1 k-point): 36 s on 16 vCPUs (Intel Xeon).", "Our DFT code, r²SCAN single point with band energies (7 atoms, 5×5×5 k-mesh, bands at 4 k-points): 9 s on 4 vCPUs (Intel Xeon).", "Our DFT code, r²SCAN DFPT Γ-point phonons, permittivity and Born charges with their ground state (7 atoms, 75 k-points, 7×7×7 k-mesh for the density and further k-points of its own for the field's response): 49 s on 16 vCPUs (AMD EPYC).", "pydefect, finite-size charge corrections, 15 runs: 2 to 3 s each on 4 vCPUs, summing to 31 s.", "Its runs, timed or not, include those on the perfect crystal, and the semilocal search for the defect's structures."]}}